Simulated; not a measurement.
{"material": "ZrO2 with Ga on 12.5% of the cation sites and Ta on 12.5% of the cation sites, stress-free", "series": ["Fluorite oxides with 4 Ga on cation sites and 4 Ta on cation sites, in a cell of 32 formula units, stress-free: the host changes", "ZrO2 with 4 X on cation sites and 4 Ta on cation sites, in a cell of 32 formula units, stress-free: the element X changes", "ZrO2 with n Ga on cation sites and n Ta on cation sites, in a cell of 32 formula units, stress-free: the number n changes"], "method": "Plane-wave PAW DFT in our DFT code, with static nuclei, in a neutral periodic cell of 32 formula units, Zr24Ga4Ta4O64. Structures were searched with the learned potential PET-MAD, which also proposed the steps, and relaxed on r²SCAN+rVV10's forces at the k-point (¼, ¼, ¼). Values in r²SCAN, PBEsol and LDA are each relaxed again in that functional, on its own lattice, and HSE06's are single points on the r²SCAN+rVV10 structures. Energies, gaps and charges are taken on four k-points that include Γ, after a search for lower electronic states, which also tries spin in the main method, and in the others if the gap is narrow. A gap is between the last filled and the first empty level there, a defect's included. The smooth cutoff is centred at 570 eV, or 510 eV in HSE06. The cell's edges are free and its angles held, but for the monoclinic phase's own. The polar phase's long axis is a, its polar and spacer layers alternate along b, and its polar axis is c. Space groups are those of the pure oxides. Each phase was tested for a plateau by relaxing its atoms further, towards 0.001 eV/Å, and then its cell if they moved, and any fall of over 0.5 meV per formula unit was kept. The cations are in one fixed quasi-random arrangement. VASP 6.6.1 repeated the r²SCAN+rVV10 points at (¼, ¼, ¼) and 600 eV. Coordinations are Hoppe's effective ones, with their weighted bond lengths. The search for the tetragonal phase leans against forms in which Hf and Zr lose their eighth bond, and of two searches for a sevenfold phase, one that keeps it whole is preferred to one that half collapses. Two cells' levels are lined up by the mean electrostatic potential at their O atoms. There is no vibrational, surface or interface energy.", "known_errors": ["The checks against measurements give mean differences, for r²SCAN+rVV10 unless another method is named. Our marks were set beforehand. A value's is in brackets, and changes between compositions or stresses have to be within 50% of their size, with 80% going the right way.", "The polar phase's lattice constants, against measured ones of HfO2 with Ce, Y or Zr and of ZrO2: 0.6% off on 16 values (mark 1%). This met our marks.", "The HSE06 gap, against a film of Hf0.5Zr0.5O2: 6% too high on 1 value (mark 10%). This met our marks.", "The tetragonal phase's energy over the monoclinic's at 0 K, against the heats of that change in hot HfO2 and ZrO2: 28% too high on 2 values (mark 30%); the change is 98% off. This missed our marks.", "Whether the dopants with which one lab found a high remanent polarisation (Y, La, Sr, Ba, Nd, Sm and Er) favour polar over monoclinic HfO2, at 6.25%, more than those with a low one (Al, Ga, In, Mg, Co and Ni): 42 of 42 pairs go the right way. This met our marks. The order within either group wasn't tested.", "Which way HfO2's phases move with more Y, Sr, Ba, Mg or Ce, against experiment: 5 of 6 go the right way. This met our marks. The wrong one is Mg's.", "Other dopants weren't checked, nor the effects of vacancies or strain.", "VASP's r²SCAN+rVV10 differs by 6% on 23 energies (of 36 meV per formula unit on average).", "In undoped crystals, on 33 energies (of 47 meV per formula unit on average), the differences from the RPA are 6% for r²SCAN+rVV10, 33% for r²SCAN, 13% for PBEsol, 35% for LDA and 50% for HSE06.", "A doped cell's stress-free phases are searched twice, the second time harder. So a lower form may remain.", "Another quasi-random arrangement of the dopants changed 84 energies between phases by 24% on average, and 28 meV per formula unit at most."], "doubts": ["Some of these results are doubtful; see the notes after them."], "energy_over_the_polar_phase_meV_per_formula_unit": {"monoclinic (P2₁/c)": {"r²SCAN+rVV10": -36.1, "PBEsol": -51.2, "LDA": -42.6, "HSE06": -59.3, "r²SCAN+rVV10 in VASP": -36.3, "methods_agree_on_the_sign": "yes among these, but the polar phase isn't kept in r²SCAN"}, "antipolar orthorhombic (Pbca)": {"r²SCAN+rVV10": 17.0, "PBEsol": 16.7, "LDA": 10.2, "HSE06": 33.9, "r²SCAN+rVV10 in VASP": 16.5, "methods_agree_on_the_sign": "yes among these, but the polar phase isn't kept in r²SCAN"}, "tetragonal (P4₂/nmc)": {"r²SCAN+rVV10": -20.2, "PBEsol": -16.7, "LDA": -25.0, "HSE06": -15.5, "r²SCAN+rVV10 in VASP": -18.9, "methods_agree_on_the_sign": "yes among these, but the polar phase isn't kept in r²SCAN"}}, "lowest_of_these": {"r²SCAN+rVV10": "monoclinic", "PBEsol": "monoclinic", "LDA": "monoclinic", "HSE06": "monoclinic", "r²SCAN+rVV10 in VASP": "monoclinic"}, "r²SCAN+rVV10_over_the_polar_phase_in_two_other_quasi_random_arrangements_searched_once_meV_per_formula_unit": [{"monoclinic": -29.4, "antipolar": 14.4, "tetragonal": -24.1}, "no polar phase was found"], "changes": {"from": "ZrO2, stress-free", "the monoclinic (P2₁/c) phase's energy over the polar phase's, in meV per formula unit": {"r²SCAN+rVV10": -1.9, "PBEsol": 1.5, "LDA": -3.1, "HSE06": 3.4, "methods_agree_on_the_sign": "no among these, but the polar phase isn't kept in r²SCAN"}, "the antipolar orthorhombic (Pbca) phase's energy over the polar phase's, in meV per formula unit": {"r²SCAN+rVV10": 30.8, "PBEsol": 27.9, "LDA": 23.4, "HSE06": 41.3, "methods_agree_on_the_sign": "yes among these, but the polar phase isn't kept in r²SCAN"}, "the tetragonal (P4₂/nmc) phase's energy over the polar phase's, in meV per formula unit": {"r²SCAN+rVV10": -47.0, "PBEsol": -42.7, "LDA": -35.1, "HSE06": -47.2, "methods_agree_on_the_sign": "yes among these, but the polar phase isn't kept in r²SCAN"}, "the polar phase's gap, in eV": {"r²SCAN+rVV10": -0.37, "PBEsol": -0.37, "LDA": -0.43, "HSE06": -0.36, "methods_agree_on_the_sign": "yes among these, but the polar phase isn't kept in r²SCAN"}, "the polar phase's last filled and first empty levels, in eV": {"HSE06": [0.19, -0.17]}}, "phases": {"polar orthorhombic (Pca2₁)": {"search": "PET-MAD relaxed 27 starts, of which 0 kept this phase, and r²SCAN+rVV10 refined 2.", "r²SCAN+rVV10": {"a_b_c_A": [5.291, 5.001, 5.04], "volume_per_cation_site_A3": 33.34, "by_element": {"Ga": {"coordination": 5.2, "bond_A": 1.996, "bader_charge_e": 2.01}, "Zr": {"coordination": 6.4, "bond_A": 2.126, "bader_charge_e": 2.69}, "Ta": {"coordination": 6.2, "bond_A": 2.025, "bader_charge_e": 3.03}, "O": {"coordination": 3.1, "bond_A": 2.096, "bader_charge_e": -1.32}}, "mean_anion_shifts_from_fluorite_A": {"tetragonal_along_a": 0.4, "polar_along_c": 0.218, "antipolar_along_c": 0.247}, "rms_shift_from_the_pure_phase_A": 0.17}, "PBEsol": {"a_b_c_A": [5.272, 4.995, 5.032]}, "LDA": {"a_b_c_A": [5.213, 4.958, 4.991]}, "gap_eV": {"r²SCAN+rVV10": 4.03, "PBEsol": 3.5, "LDA": 3.47, "HSE06": 5.16}}, "monoclinic (P2₁/c)": {"search": "PET-MAD relaxed 51 starts, of which 51 kept this phase, and r²SCAN+rVV10 refined 4.", "r²SCAN+rVV10": {"a_b_c_A": [5.316, 5.086, 5.117], "angles_deg": [90.0, 90.0, 98.4], "volume_per_cation_site_A3": 34.21, "by_element": {"Ga": {"coordination": 5.3, "bond_A": 1.991, "bader_charge_e": 2.02}, "Zr": {"coordination": 6.5, "bond_A": 2.13, "bader_charge_e": 2.68}, "Ta": {"coordination": 6.4, "bond_A": 2.03, "bader_charge_e": 3.03}, "O": {"coordination": 3.3, "bond_A": 2.102, "bader_charge_e": -1.32}}}, "r²SCAN": {"a_b_c_A": [5.34, 5.102, 5.121], "angles_deg": [90.0, 90.0, 98.5]}, "PBEsol": {"a_b_c_A": [5.298, 5.079, 5.121], "angles_deg": [90.0, 90.0, 98.8]}, "LDA": {"a_b_c_A": [5.24, 5.037, 5.092], "angles_deg": [90.0, 90.0, 98.7]}, "gap_eV": {"r²SCAN+rVV10": 3.78, "r²SCAN": 3.85, "PBEsol": 3.22, "LDA": 3.18, "HSE06": 4.87}, "last_filled_and_first_empty_levels'_shifts_from_the_polar_phase_eV": {"HSE06": [-0.01, -0.3]}}, "antipolar orthorhombic (Pbca)": {"search": "PET-MAD relaxed 51 starts, of which 51 kept this phase, and r²SCAN+rVV10 refined 2.", "r²SCAN+rVV10": {"a_b_c_A": [5.2, 4.978, 5.041], "volume_per_cation_site_A3": 32.62, "by_element": {"Ga": {"coordination": 5.6, "bond_A": 2.037, "bader_charge_e": 2.02}, "Zr": {"coordination": 6.8, "bond_A": 2.142, "bader_charge_e": 2.69}, "Ta": {"coordination": 6.7, "bond_A": 2.045, "bader_charge_e": 3.03}, "O": {"coordination": 3.3, "bond_A": 2.113, "bader_charge_e": -1.32}}}, "r²SCAN": {"a_b_c_A": [5.211, 4.992, 5.057]}, "PBEsol": {"a_b_c_A": [5.194, 4.971, 5.03]}, "LDA": {"a_b_c_A": [5.154, 4.935, 4.988]}, "gap_eV": {"r²SCAN+rVV10": 3.98, "r²SCAN": 3.97, "PBEsol": 3.48, "LDA": 3.47, "HSE06": 5.09}, "last_filled_and_first_empty_levels'_shifts_from_the_polar_phase_eV": {"HSE06": [-0.1, -0.17]}}, "tetragonal (P4₂/nmc)": {"search": "PET-MAD relaxed 51 starts, of which 51 kept this phase, and r²SCAN+rVV10 refined 8.", "r²SCAN+rVV10": {"a_b_c_A": [5.235, 5.034, 5.038], "volume_per_cation_site_A3": 33.19, "by_element": {"Ga": {"coordination": 4.4, "bond_A": 1.918, "bader_charge_e": 2.01}, "Zr": {"coordination": 6.3, "bond_A": 2.131, "bader_charge_e": 2.69}, "Ta": {"coordination": 5.9, "bond_A": 2.011, "bader_charge_e": 3.03}, "O": {"coordination": 2.9, "bond_A": 2.084, "bader_charge_e": -1.32}}, "rms_shift_from_the_pure_phase_A": 0.26, "share_of_Hf_and_Zr_with_eight_bonds_of_those_that_vacancies_allow": 0.79}, "r²SCAN": {"a_b_c_A": [5.309, 5.049, 5.044]}, "PBEsol": {"a_b_c_A": [5.218, 5.028, 5.033]}, "LDA": {"a_b_c_A": [5.154, 4.992, 4.995]}, "gap_eV": {"r²SCAN+rVV10": 4.13, "r²SCAN": 4.28, "PBEsol": 3.63, "LDA": 3.56, "HSE06": 5.27}, "last_filled_and_first_empty_levels'_shifts_from_the_polar_phase_eV": {"HSE06": [-0.13, -0.02]}}, "non-polar orthorhombic (Pbcn)": {"search": "PET-MAD relaxed 51 starts, of which 48 kept this phase, and r²SCAN+rVV10 refined 2.", "not_found": "In r²SCAN+rVV10 it relaxed to a structure nearer to the tetragonal phase. It ended 0.28 Å rms from the pure tetragonal phase, with 0 atoms over 0.7 Å from its sites, and 14% of the way to the Pbcn phase. That end lies at -14.2 meV per formula unit from the polar phase."}}, "r²SCAN+rVV10_structure_of_the_polar_phase": {"cell_A": [[10.582, 0.0, 0.0], [0.0, 10.002, 0.0], [0.0, 0.0, 10.081]], "fractional_positions": {"Ga": "0.0236 0.9963 0.0073; 0.4851 0.2612 0.2660; 0.5298 0.4944 0.5035; 0.7762 0.7586 0.0069", "Zr": "0.0143 0.0096 0.4982; 0.9901 0.2364 0.2458; 0.9858 0.2346 0.7543; 0.0108 0.5067 0.0031; 0.0069 0.5059 0.5023; 0.9849 0.7471 0.2465; 0.9800 0.7512 0.7573; 0.2437 0.0118 0.2505; 0.2333 0.0050 0.7533; 0.2694 0.2428 0.0048; 0.2674 0.2467 0.5013; 0.2282 0.5023 0.7488; 0.2670 0.7428 0.9913; 0.2597 0.7412 0.4977; 0.5106 0.0033 0.0092; 0.5134 0.0144 0.4893; 0.4876 0.2418 0.7473; 0.5140 0.5058 0.9987; 0.4853 0.7408 0.2493; 0.7393 0.0076 0.2417; 0.7295 0.9996 0.7568; 0.7634 0.2401 0.9950; 0.7628 0.2419 0.4946; 0.7605 0.7453 0.4960", "Ta": "0.2293 0.5093 0.2513; 0.4821 0.7352 0.7379; 0.7324 0.5073 0.2447; 0.7336 0.5130 0.7493", "O": "0.1508 0.1504 0.1355; 0.1142 0.1455 0.3794; 0.1397 0.1419 0.6298; 0.1014 0.1293 0.8847; 0.0709 0.4104 0.1799; 0.1833 0.4122 0.4170; 0.0679 0.3999 0.6701; 0.1792 0.4029 0.9242; 0.1457 0.6405 0.1285; 0.1011 0.6380 0.3745; 0.1369 0.6381 0.6242; 0.1029 0.6372 0.8764; 0.0742 0.9090 0.1709; 0.1791 0.9049 0.4181; 0.0706 0.9036 0.6679; 0.1751 0.8979 0.9181; 0.4060 0.1350 0.1364; 0.3628 0.1135 0.3813; 0.3886 0.1027 0.6291; 0.3566 0.1042 0.8834; 0.3200 0.3676 0.1759; 0.4346 0.3536 0.4277; 0.3208 0.3426 0.6765; 0.4325 0.3444 0.9218; 0.3916 0.6147 0.1157; 0.3403 0.6216 0.3540; 0.4045 0.6095 0.6049; 0.3564 0.6091 0.8611; 0.3322 0.8636 0.1492; 0.4252 0.8482 0.4169; 0.3184 0.8318 0.6773; 0.4335 0.8387 0.9048; 0.6533 0.1273 0.1112; 0.6109 0.1521 0.3630; 0.6368 0.1357 0.6214; 0.6018 0.1335 0.8732; 0.5761 0.4029 0.1760; 0.6877 0.4105 0.4153; 0.5766 0.4066 0.6691; 0.6826 0.4075 0.9109; 0.6504 0.6369 0.1171; 0.6027 0.6306 0.3729; 0.6447 0.6398 0.6273; 0.5918 0.6282 0.8552; 0.5717 0.9036 0.1787; 0.6781 0.9097 0.4219; 0.5638 0.8890 0.6667; 0.6773 0.8939 0.9266; 0.9020 0.1085 0.1096; 0.8641 0.1080 0.3676; 0.8886 0.1143 0.6180; 0.8456 0.1217 0.8596; 0.8185 0.3506 0.1783; 0.9330 0.3398 0.4249; 0.8150 0.3573 0.6755; 0.9304 0.3477 0.9248; 0.8888 0.6014 0.1312; 0.8504 0.6040 0.3719; 0.8835 0.6060 0.6323; 0.8393 0.6215 0.8774; 0.8193 0.8390 0.1735; 0.9285 0.8420 0.4225; 0.8195 0.8471 0.6675; 0.9281 0.8564 0.9260"}}, "notes_on_the_results": {"doubts": ["In r²SCAN, the polar phase relaxed to a structure nearer to the tetragonal phase. It ended 0.26 Å rms from the pure tetragonal phase, with 0 atoms over 0.7 Å from its sites, and 18% of the way to the polar phase.", "Of the Hf and Zr that could have eight bonds in the tetragonal cell, fewer keep them in r²SCAN (46%) than in r²SCAN+rVV10 (79%). So that cell has distorted there, and part of the difference between the functionals is one of structure."]}, "run_times": ["one phase's search with PET-MAD, and its r²SCAN+rVV10 relaxations in our DFT code, 20 runs (96 atoms): 152 to 2,414 s each on 8 vCPUs (AMD EPYC, Intel Xeon).", "tighter r²SCAN+rVV10 relaxations of the phases in our DFT code, 11 runs (96 atoms): 54 to 899 s each on 8 vCPUs (AMD EPYC, Intel Xeon).", "r²SCAN+rVV10 single points in our DFT code, with a search for lower electronic states and Bader charges (96 atoms): 737 s on 16 vCPUs (Intel Xeon).", "the phases, bands and saddle relaxed again in r²SCAN, in our DFT code, with steps from PET-MAD (96 atoms): 519 s on 8 vCPUs (AMD EPYC).", "tighter r²SCAN relaxations of the phases in our DFT code (96 atoms): 280 s on 8 vCPUs (AMD EPYC).", "r²SCAN single points in our DFT code, with a search for lower electronic states (96 atoms): 335 s on 16 vCPUs (Intel Xeon).", "the phases, bands and saddle relaxed again in PBEsol, in our DFT code, with steps from PET-MAD (96 atoms): 239 s on 8 vCPUs (Intel Xeon).", "tighter PBEsol relaxations of the phases in our DFT code (96 atoms): 402 s on 8 vCPUs (Intel Xeon).", "PBEsol single points in our DFT code, with a search for lower electronic states (96 atoms): 71 s on 16 vCPUs (Intel Xeon 6975P-C).", "the phases, bands and saddle relaxed again in LDA, in our DFT code, with steps from PET-MAD (96 atoms): 369 s on 8 vCPUs (AMD EPYC).", "tighter LDA relaxations of the phases in our DFT code (96 atoms): 196 s on 8 vCPUs (AMD EPYC).", "LDA single points in our DFT code, with a search for lower electronic states (96 atoms): 57 s on 16 vCPUs (Intel Xeon).", "HSE06 single points in our DFT code, with a search for lower electronic states, 2 runs (96 atoms): 29 to 40 s each on one H100.", "r²SCAN+rVV10 single points in our DFT code, with a search for lower electronic states (96 atoms): 171 s on 16 vCPUs (Intel Xeon)."]}